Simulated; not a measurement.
{"formula": "C13H16N2O9", "space_group": "P2_1", "property": "relaxed structure and formation energy", "method": {"name": "r²SCAN+rVV10", "program": "dft", "known_error": "On molecular and organic crystals with hydrogen in our tests, none with a Hubbard U, it put 14 formation energies 0.1 eV per atom below their measured enthalpies, and made volumes 5% too small, on average. Its competing phases and elements may have used any of our builds. Put on one zero, their energies agreed within 0.13 meV per atom in nine of ten, but about one magnetic run in fifty ended in another state."}, "notes": ["The hull is built from a list of measured and predicted phases of these elements, in the same method. Most of those were relaxed by a learned potential and then loosely by DFT, which in a few left the potential's cell as it was.", "The formation energy leaves out zero-point energy, which matters with so much hydrogen, and in our tests those of compounds rich in N–H bonds lay 0.06 to 0.19 eV per atom below their measured enthalpies.", "The cohesive energy is relative to free atoms, and not to free molecules.", "An organic compound can lie far above the hull and still keep, since its bonds change only over high barriers.", "The groups are judged by their atoms' distances, and leave out bonds to metals.", "A label such as C1 counts that element's sites, in the structure's order.", "The formation energy is relative to graphite, H₂ molecules, O₂ molecules and N₂ molecules.", "Our list of phases has no other structure of this formula, so none was compared.", "In a crystal of molecules, the gap in r²SCAN+rVV10 was typically 35 to 45% narrower than by G₀W₀ in our tests."], "structure": {"cell": {"a": 9.38, "b": 7.801, "c": 9.771, "beta": 107.28}, "sites": [["C", "2a", 0.0287, 0, 0.1885], ["C", "2a", 0.0618, 0.0292, 0.7998], ["C", "2a", 0.0845, 0.2192, 0.8353], ["C", "2a", 0.1007, 0.4881, 0.2794], ["C", "2a", 0.1503, 0.5398, 0.4379], ["C", "2a", 0.1877, 0.752, 0.2745], ["C", "2a", 0.2042, 0.727, 0.4341], ["C", "2a", 0.2216, 0.286, 0.9016], ["C", "2a", 0.2399, 0.4663, 0.9253], ["C", "2a", 0.2436, 0.2839, 0.5597], ["C", "2a", 0.381, 0.1869, 0.6368], ["C", "2a", 0.3828, 0.7582, 0.6571], ["C", "2a", 0.455, 0.2672, 0.2659], ["H", "2a", 0.0629, 0.5291, 0.4893], ["H", "2a", 0.117, 0.6929, 0.8915], ["H", "2a", 0.131, 0.9959, 0.731], ["H", "2a", 0.1209, 0.353, 0.2638], ["H", "2a", 0.1352, 0.8152, 0.4731], ["H", "2a", 0.2132, 0.9362, 0.9719], ["H", "2a", 0.2693, 0.8375, 0.2519], ["H", "2a", 0.3188, 0.204, 0.9339], ["H", "2a", 0.3522, 0.0869, 0.7014], ["H", "2a", 0.3858, 0.7617, 0.023], ["H", "2a", 0.4276, 0.1279, 0.558], ["H", "2a", 0.3912, 0.3099, 0.3358], ["H", "2a", 0.4161, 0.1393, 0.226], ["H", "2a", 0.4366, 0.3535, 0.1747], ["H", "2a", 0.4659, 0.2713, 0.7039], ["H", "2a", 0.4766, 0.9336, 0.0358], ["O", "2a", 0.1035, 0.929, 0.9265], ["O", "2a", 0.1165, 0.234, 0.5374], ["O", "2a", 0.1387, 0.0907, 0.2334], ["O", "2a", 0.1959, 0.5891, 0.2188], ["O", "2a", 0.2768, 0.4379, 0.5143], ["O", "2a", 0.2823, 0.7579, 0.7114], ["O", "2a", 0.3568, 0.7498, 0.5132], ["O", "2a", 0.3619, 0.5386, 0.9815], ["O", "2a", 0.3902, 0.881, 0.0561], ["N", "2a", 0.0375, 0.8232, 0.2048], ["N", "2a", 0.1111, 0.5619, 0.8787]], "relaxed_in": "r²SCAN+rVV10", "before_relaxation": {"source": "a measured one from the Crystallography Open Database", "space_group": "P2_1", "cell": {"a": 9.549, "b": 7.829, "c": 10.026, "beta": 108.14}, "sites": [["C", "2a", 0.0283, 0, 0.1894], ["C", "2a", 0.0606, 0.0333, 0.8018], ["C", "2a", 0.0842, 0.2213, 0.8375], ["C", "2a", 0.0993, 0.4918, 0.2774], ["C", "2a", 0.1476, 0.5416, 0.431], ["C", "2a", 0.1849, 0.754, 0.2756], ["C", "2a", 0.1999, 0.7281, 0.429], ["C", "2a", 0.2166, 0.288, 0.9035], ["C", "2a", 0.2366, 0.4654, 0.927], ["C", "2a", 0.2396, 0.2921, 0.5585], ["C", "2a", 0.3753, 0.1977, 0.6333], ["C", "2a", 0.3798, 0.7546, 0.6482], ["C", "2a", 0.4604, 0.2646, 0.276], ["H", "2a", 0.069, 0.5285, 0.476], ["H", "2a", 0.112, 0.6715, 0.883], ["H", "2a", 0.117, 0.9975, 0.738], ["H", "2a", 0.118, 0.3705, 0.268], ["H", "2a", 0.139, 0.8125, 0.458], ["H", "2a", 0.198, 0.9375, 0.968], ["H", "2a", 0.256, 0.8375, 0.257], ["H", "2a", 0.305, 0.2195, 0.939], ["H", "2a", 0.365, 0.1105, 0.699], ["H", "2a", 0.388, 0.7805, 0.03], ["H", "2a", 0.405, 0.1435, 0.559], ["H", "2a", 0.41, 0.3335, 0.328], ["H", "2a", 0.415, 0.1525, 0.259], ["H", "2a", 0.445, 0.3195, 0.184], ["H", "2a", 0.452, 0.2785, 0.683], ["H", "2a", 0.46, 0.9405, 0.036], ["O", "2a", 0.1019, 0.9336, 0.9266], ["O", "2a", 0.1164, 0.2459, 0.5431], ["O", "2a", 0.1352, 0.0896, 0.2357], ["O", "2a", 0.192, 0.592, 0.2191], ["O", "2a", 0.271, 0.4395, 0.5067], ["O", "2a", 0.2833, 0.7548, 0.7026], ["O", "2a", 0.3531, 0.7484, 0.509], ["O", "2a", 0.3551, 0.5371, 0.9832], ["O", "2a", 0.3909, 0.8842, 0.0515], ["N", "2a", 0.038, 0.8252, 0.2049], ["N", "2a", 0.1097, 0.5605, 0.8792]]}}, "values": {"formation_energy_eV_per_atom": -0.52, "energy_above_hull_meV_per_atom": 203, "cohesive_energy_eV_per_atom": 4.84, "band_gap_eV": 3.87, "gap_is_direct": true, "least_direct_gap_eV": 3.87, "density_g_per_cm3": 1.67, "volume_Å3_per_atom": 8.53, "magnetic_order": "none", "covalent_groups_of_non_metals_per_formula_unit": {"C13H14N2O8": 1, "H2O": 1}, "dimensions_of_bonding": 0, "is_polar": true, "nearest_neighbours_Å": {"H–O": 0.98, "H–N": 1.03, "C–H": 1.08, "C–O": 1.21, "C–C": 1.36, "C–N": 1.36}, "neighbours": {"C1": "1 O at 1.22 Å and 2 N at 1.37 and 1.39 Å", "C2, C4, C5 and C7": "1 H at 1.08 to 1.10 Å, 1 O at 1.42 to 1.44 Å and 2 C at 1.52 to 1.55 Å", "C3": "2 C at 1.36 and 1.52 Å and 1 N at 1.36 Å", "C6": "1 H at 1.09 Å, 1 O at 1.39 Å, 1 N at 1.48 Å and 1 C at 1.53 Å", "C8": "1 H at 1.08 Å and 2 C at 1.36 and 1.43 Å (C–C–C 120°)", "C9": "1 O at 1.25 Å, 1 N at 1.38 Å and 1 C at 1.43 Å", "C10 and C12": "2 O at 1.21 to 1.36 Å and 1 C at 1.49 Å", "C11 and C13": "3 H at 1.09 Å and 1 C at 1.49 Å", "H1, H3, H4, H5, H7, H8, H9, H11, H12, H13, H14 and H15": "1 C at 1.08 to 1.10 Å", "H2": "1 N at 1.03 Å, facing 1 O at 1.88 Å (N–H···O 171°)", "H6": "1 O at 0.99 Å, facing 1 O at 1.68 Å (O–H···O 161°)", "H10 and H16": "1 O at 0.98 Å, facing 1 O at 1.77 to 1.79 Å (O–H···O 171 to 174°)", "O1": "1 H at 0.99 Å and 1 C at 1.42 Å", "O2, O3, O6 and O8": "1 C at 1.21 to 1.25 Å", "O4, O5 and O7": "2 C at 1.35 to 1.44 Å (103 to 115° apart)", "O9": "2 H at 0.98 Å (107° apart)", "N1": "3 C (1 at 1.36, 1 at 1.39 and 1 at 1.48 Å)", "N2": "1 H at 1.03 Å and 2 C at 1.37 and 1.38 Å (C–N–C 126°)"}, "lowest_mixture_of_other_formulas": [{"formula": "NH4HCO3", "space_group": "Pccn", "share_of_atoms": 0.5, "formation_energy_eV_per_atom": -0.965, "structure_is_from": "the Materials Project"}, {"formula": "C", "share_of_atoms": 0.275}, {"formula": "H2O", "space_group": "R-3", "share_of_atoms": 0.225, "formation_energy_eV_per_atom": -1.067, "structure_is_from": "the Materials Project"}], "energy_above_that_mixture_meV_per_atom": 203}, "measured": ["Measured at 173 K: a = 9.549 Å, b = 7.829 Å, c = 10.026 Å and β = 108.14° (Chem.Commun., 2012; COD 7107760). The relaxed volume is 4.2% smaller. In the measured cell, the relaxed fractional coordinates put every atom but H within 0.11 Å of its measured place, and every H within 0.35 Å. A measured place of H is often rough, above all where it was found with X-rays, which hardly see H and put it too near the atom that it is bonded to."], "notes_on_the_results": {"notes": ["DFT reaches this structure both by itself and after a learned potential has taken the relaxation's first steps. No distortion of lower symmetry was looked for, except any that an order of spins or orbitals brings, so the crystal may be unstable against one.", "The strongest bonds, judged by their lengths, form separate C₁₃H₁₄O₈N₂ and H₂O groups, and the shortest contact between those is H–O at 1.68 Å. Between atoms other than H it is O–O at 2.64 Å.", "No moments survive from a start with parallel spins.", "The band gap is direct, at the zone-boundary point k = (0.5, 0, 0). Here k is in the reciprocal axes of the conventional cell."]}, "run_times": {"relaxation_and_ground_state": ["The learned potential PET-MAD, first guess at the structure, which DFT may not use (80 atoms): 59 s on 4 vCPUs (AMD EPYC).", "r²SCAN+rVV10 single point, 2 runs (80 atoms, 18 k-points, spin-polarised): 43 to 60 s each on 16 vCPUs (Intel Xeon).", "r²SCAN+rVV10 relaxation, 4 runs (80 atoms): from 20 s (18 k-points, 2 steps) to 2.7 min (18 k-points, 15 steps) on 16 vCPUs (Intel Xeon), summing to 5.4 min.", "r²SCAN+rVV10 single point with band energies, 2 runs (80 atoms, 18 k-points): 40 s (bands at 13 k-points) and 1.8 min (bands at 69 k-points) on 16 vCPUs (Intel Xeon).", "Together these used 2.6 vCPU-hours."]}}